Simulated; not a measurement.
{"formula": "BeCl2·4H2O", "space_group": "P2_1/c", "property": "relaxed structure and formation energy", "method": {"name": "r²SCAN+rVV10", "program": "dft", "known_error": "On molecular and organic crystals with hydrogen in our tests, none with a Hubbard U, it put 14 formation energies 0.1 eV per atom below their measured enthalpies, and made volumes 5% too small, on average. Its competing phases and elements may have used any of our builds. Put on one zero, their energies agreed within 0.13 meV per atom in nine of ten, but about one magnetic run in fifty ended in another state."}, "notes": ["A learned potential took the relaxation's first steps, and DFT finished it. No distortion of lower symmetry was looked for, except any that an order of spins or orbitals brings, so the crystal may be unstable against one.", "The hull is built from a list of measured and predicted phases of these elements, in the same method. Most of those were relaxed by a learned potential and then loosely by DFT, which in a few left the potential's cell as it was.", "The formation energy leaves out zero-point energy, which matters with so much hydrogen.", "The cohesive energy is relative to free atoms, and not to free molecules.", "A label such as O1 counts that element's sites, in the structure's order.", "The formation energy is relative to hcp Be, O₂ molecules, H₂ molecules and Cl₂ molecules.", "Our list of phases has no other structure of this formula, so none was compared.", "In a crystal of molecules, the gap in r²SCAN+rVV10 was typically 35 to 45% narrower than by G₀W₀ in our tests."], "structure": {"cell": {"a": 6.551, "b": 12.863, "c": 7.801, "beta": 103.56}, "sites": [["Be", "4e", 0.1838, 0.0972, 0.2557], ["O", "4e", 0.0376, 0.5945, 0.3898], ["O", "4e", 0.1461, 0.144, 0.4372], ["O", "4e", 0.2855, 0.5175, 0.786], ["O", "4e", 0.339, 0.1716, 0.176], ["H", "4e", 0.004, 0.1675, 0.4433], ["H", "4e", 0.1179, 0.6584, 0.4307], ["H", "4e", 0.1381, 0.5395, 0.3756], ["H", "4e", 0.2195, 0.124, 0.558], ["H", "4e", 0.2595, 0.5752, 0.8611], ["H", "4e", 0.3601, 0.1547, 0.0583], ["H", "4e", 0.4132, 0.5354, 0.7446], ["H", "4e", 0.4725, 0.1933, 0.2546], ["Cl", "4e", 0.2787, 0.7073, 0.0177], ["Cl", "4e", 0.3183, 0.0762, 0.8148]], "relaxed_in": "r²SCAN+rVV10", "before_relaxation": {"source": "a calculated one from the Materials Project", "space_group": "P2_1/c", "cell": {"a": 6.663, "b": 13.123, "c": 7.933, "beta": 104.01}, "sites": [["Be", "4e", 0.1863, 0.0923, 0.2636], ["O", "4e", 0.0369, 0.5934, 0.379], ["O", "4e", 0.1516, 0.1365, 0.4452], ["O", "4e", 0.2865, 0.5214, 0.7888], ["O", "4e", 0.3419, 0.1655, 0.185], ["H", "4e", 0.0113, 0.1629, 0.4497], ["H", "4e", 0.1124, 0.6576, 0.4222], ["H", "4e", 0.1402, 0.5398, 0.368], ["H", "4e", 0.2239, 0.1169, 0.5665], ["H", "4e", 0.2609, 0.5796, 0.862], ["H", "4e", 0.3611, 0.1486, 0.0675], ["H", "4e", 0.4114, 0.5384, 0.7443], ["H", "4e", 0.4756, 0.1871, 0.2633], ["Cl", "4e", 0.264, 0.7071, 0.0186], ["Cl", "4e", 0.3257, 0.0754, 0.8215]]}}, "values": {"formation_energy_eV_per_atom": -1.3, "energy_above_hull_meV_per_atom": 0, "cohesive_energy_eV_per_atom": 3.74, "band_gap_eV": 5.93, "gap_is_direct": true, "least_direct_gap_eV": 5.93, "density_g_per_cm3": 1.58, "volume_Å3_per_atom": 10.65, "magnetic_order": "none", "dimensions_of_bonding": 0, "is_polar": false, "nearest_neighbours_Å": {"O–H": 0.98, "Be–O": 1.61, "H–Cl": 1.99}, "neighbours": {"Be": "4 O (2 at 1.61 and 2 at 1.62 Å) [BeO₄ tetrahedron]", "O1, O2, O3 and O4": "2 H at 0.98 to 0.99 Å (107 to 110° apart) and 1 Be at 1.61 to 1.62 Å", "H1, H2, H3, H4, H5, H6 and H8": "1 O at 0.98 to 0.99 Å, facing 1 Cl at 2.01 to 2.12 Å (O–H···Cl 158 to 179°)", "H7": "1 O at 0.99 Å, facing 1 Cl at 1.99 Å (O–H···Cl 174°)", "Cl1": "4 H at 2.01 to 2.12 Å", "Cl2": "3 H (1 at 1.99, 1 at 2.02 and 1 at 2.05 Å)"}, "lowest_mixture_of_other_formulas": [{"formula": "(H3O)Cl", "space_group": "R3m", "share_of_atoms": 0.5, "formation_energy_eV_per_atom": -0.969, "structure_is_from": "the Materials Project"}, {"formula": "(H3O)Cl·2H2O", "space_group": "Cc", "share_of_atoms": 0.367, "formation_energy_eV_per_atom": -1.036, "structure_is_from": "the Materials Project"}, {"formula": "BeO", "space_group": "P6_3mc", "share_of_atoms": 0.133, "formation_energy_eV_per_atom": -3.022, "structure_is_from": "the Materials Project"}], "energy_above_that_mixture_meV_per_atom": -33}, "measured": ["Measured on BeCl2(H2O)4 (phase not stated): formation enthalpy -436.8 kcal/mol (298 K).", "Measured on BeCl2(H2O)4 (phase not stated): formation enthalpy -1808.3 kJ/mol, or -1.2495 eV/atom (298 K).", "Measured on BeCl2(H2O)4 (phase not stated): formation enthalpy -432.2 kcal/mol (298 K)."], "notes_on_the_results": {"notes": ["The strongest bonds, judged by their lengths, form separate BeO₄H₈ groups and single Cl atoms, and the shortest contact between those is H–Cl at 1.99 Å. Between atoms other than H it is O–Cl at 2.98 Å.", "The relaxed crystal is itself among the listed phases, one from the Materials Project, and the Materials Project or the COD lists a sample in its space group.", "No moments survive from a start with parallel spins.", "The band gap is direct, at Γ."]}, "run_times": {"relaxation_and_ground_state": ["The learned potential PET-MAD, first guess at the structure, which DFT may not use (60 atoms): 34 s on 4 vCPUs (AMD EPYC).", "r²SCAN+rVV10 single point (60 atoms, 20 k-points, spin-polarised): 12 s on 16 vCPUs (AMD EPYC).", "r²SCAN+rVV10 relaxation, 2 runs (60 atoms): 14 s (60 k-points, 2 steps) and 26 s (20 k-points, 9 steps) on 16 vCPUs (AMD EPYC).", "r²SCAN+rVV10 single point with band energies, 2 runs (60 atoms, 20 k-points): 6 s (bands at 5 k-points) and 16 s (bands at 48 k-points) on 16 vCPUs (AMD EPYC).", "Together these used 22 vCPU-minutes."]}}